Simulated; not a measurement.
{"formula": "Ga2SnBr6", "space_group": "R3", "property": "band gap", "method": {"name": "HSE06, without phonons or spin–orbit coupling, but for the values that name the coupling", "program": "dft", "known_error": "In our tests on 31 oxides and halides of Zn, Cd, Ga, In, Ge, Sn or Sb, HSE06's gap was nearly always narrower than the measured one, by 0.55 eV on average."}, "notes": ["The change that spin–orbit coupling makes to the gap is from HSE06 made self-consistent with it.", "Coordinates of k are in the reciprocal axes of the conventional cell."], "values": {"band_gap_eV": 3.18, "gap_type": "direct", "valence_top_at": "zone-boundary point k = (0, 0, 1.5)", "conduction_bottom_at": "zone-boundary point k = (0, 0, 1.5)", "least_direct_gap_eV": 3.18, "band_gap_with_spin_orbit_eV": 3.11, "least_direct_gap_with_spin_orbit_eV": 3.11}, "structure": {"cell": {"a": 6.791, "c": 21.894}, "sites": [["Ga", "3a", 0, 0, 0], ["Ga", "3a", 0, 0, 0.1084], ["Sn", "3a", 0, 0, 0.3872], ["Br", "9b", 0.006, 0.3321, 0.9609], ["Br", "9b", 0.0085, 0.6747, 0.1472]], "relaxed_in": "r²SCAN+rVV10", "starting_structure": "a calculated one from the Alexandria database"}, "ground_state": {"method": "r²SCAN+rVV10", "program": "dft", "energy_above_hull_meV_per_atom": 4, "band_gap_eV": 2.68, "band_gap_with_spin_orbit_eV": 2.62, "magnetic_order": "none"}, "run_times": {"this_property": ["HSE06 single point with band energies, 2 runs (9 atoms): 14 s (16 k-points, bands at 1 k-point) and 29 s (50 k-points, bands at 3 k-points) on 16 vCPUs (AMD EPYC).", "HSE06+SOC single point with band energies (9 atoms, 16 k-points, bands at 1 k-point): 2.0 min on 16 vCPUs (AMD EPYC).", "Together these used 43 vCPU-minutes."]}}